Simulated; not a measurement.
{"formula": "La4CoAu", "space_group": "C2/c", "property": "relaxed structure and formation energy", "method": {"name": "r²SCAN", "program": "our DFT code", "known_error": "On alloys and other crystals with few anions or none in our tests, it missed measured formation enthalpies by 0.05 eV per atom and volumes by 1.5% on average. Its competing phases and elements may have used any of our builds. Put on one zero, their energies agreed within 0.13 meV per atom in nine of ten, but about one magnetic run in fifty ended in another state."}, "notes": ["DFT took every step of the relaxation. No distortion of lower symmetry was looked for, except any that an order of spins or orbitals brings, so the crystal may be unstable against one.", "The values with spin–orbit coupling rest on a further run, with no atom moved. All the others leave it out. In our tests on six compounds, our DFT code and VASP differed by 0.01 eV per atom on average in the coupling's effect on the formation energy.", "The hull is built from a list of measured and predicted phases of these elements, in the same method. Most of those were relaxed by a learned potential and then loosely by DFT, which in a few left the potential's cell as it was.", "In our tests the cohesive energies of 22 transition metals missed by 0.4 eV per atom on average, and a compound carries its elements' errors in proportion.", "The states at the Fermi level are averaged over about 0.1 eV.", "A label such as La1 counts that element's sites, in the structure's order.", "The formation energy is relative to double hcp La, ferromagnetic fcc Co (lower in r²SCAN than its usual form) and fcc Au.", "Our list of phases has no other structure of this formula, so none was compared.", "r²SCAN puts the magnetic metals Cr, Fe and Co too low in energy beside many of their compounds, so one that has been made can seem unstable, most of all where that element is among its competing phases. In our tests, the formation energies of CoSb, Co₂P, Zr₂Co, HfCo₂, FeGe, FeSi and Cr₃Si lay about 0.1 to 0.2 eV per atom above measured ones, but those of Pt's alloys with Cr or Fe (CrPt₃, FePt, FePt₃ and Fe₃Pt) lay about as far below."], "caution": "Some of these results are doubtful; see the notes after them.", "structure": {"cell": {"a": 9.2, "b": 14.31, "c": 7.114, "beta": 127.24}, "sites": [["La", "8f", 0.1631, 0.2213, 0.1751], ["La", "8f", 0.2353, 0.0266, 0.7552], ["Co", "4e", 0, 0.0997, 0.25], ["Au", "4e", 0, 0.625, 0.25]], "relaxed_in": "r²SCAN", "before_relaxation": {"source": "a calculated one from the Alexandria database", "space_group": "C2/c", "cell": {"a": 9.24, "b": 14.739, "c": 6.999, "beta": 127.61}, "sites": [["La", "8f", 0.1574, 0.2123, 0.1611], ["La", "8f", 0.238, 0.0376, 0.7311], ["Co", "4e", 0, 0.0859, 0.25], ["Au", "4e", 0, 0.6217, 0.25]]}}, "values": {"formation_energy_eV_per_atom": -0.27, "energy_above_hull_meV_per_atom": 75, "cohesive_energy_eV_per_atom": 4.25, "band_gap_eV": 0.0, "states_at_fermi_level_per_eV_per_atom": 0.98, "unenhanced_sommerfeld_coefficient_mJ_per_K2_per_mol_of_atoms": 2.31, "density_g_per_cm3": 7.23, "volume_Å3_per_atom": 31.07, "magnetic_order": "none", "formation_energy_with_spin_orbit_eV_per_atom": -0.284, "band_gap_with_spin_orbit_eV": 0.0, "states_at_fermi_level_with_spin_orbit_per_eV_per_atom": 0.97, "dimensions_of_bonding": 3, "is_polar": false, "nearest_neighbours_Å": {"La–Co": 2.56, "La–Au": 3.13}, "neighbours": {"La1": "1 Co at 2.56 Å, 2 Au at 3.13 and 3.28 Å and 7 La at 3.59 to 3.96 Å", "La2": "2 Co at 2.80 and 3.05 Å, 2 Au at 3.15 and 3.28 Å and 6 La at 3.59 to 3.99 Å", "Co": "6 La (2 at 2.56, 2 at 2.80 and 2 at 3.05 Å)", "Au": "8 La (2 at 3.13, 2 at 3.15 and 4 at 3.28 Å)"}, "lowest_mixture_of_other_formulas": [{"formula": "La2Au", "space_group": "Pnma", "share_of_atoms": 0.5, "formation_energy_eV_per_atom": -0.632, "structure_is_from": "the Materials Project"}, {"formula": "La4Co", "space_group": "I4_1/amd", "share_of_atoms": 0.278, "formation_energy_eV_per_atom": -0.05, "structure_is_from": "Alexandria"}, {"formula": "LaCo", "space_group": "P6_3/mmc", "share_of_atoms": 0.222, "formation_energy_eV_per_atom": -0.07, "structure_is_from": "our own calculations"}], "energy_above_that_mixture_meV_per_atom": 75, "lower_form_from_a_second_start": {"space_group": "C2/c", "cell": {"a": 8.957, "b": 14.317, "c": 6.457, "beta": 121.71}, "sites": [["La", "8f", 0.1214, 0.1872, 0.089], ["La", "8f", 0.2676, 0.0613, 0.6803], ["Co", "4e", 0, 0.0136, 0.25], ["Au", "4e", 0, 0.6232, 0.25]]}}, "notes_on_the_results": {"notes": ["In a separate calculation of its elastic constants at 0 K, a strain lowered the structure's energy, so it came out mechanically unstable. These values are for it undistorted.", "Started from a learned potential's guess instead, DFT relaxes the crystal into another form, with space group C2/c and 29.35 Å³ per atom, which is 16 meV per atom lower, and which the energy above the hull doesn't count. That form is ferromagnetic, with moments of up to 0.75 μB within atomic spheres.", "Neighbours in that form: La1 has 2 Co at 3.10 and 3.43 Å, 2 Au at 3.12 and 3.29 Å and 8 La at 3.47 to 3.94 Å. La2 has 2 Co at 2.63 and 2.87 Å (72° apart), 2 Au at 3.25 and 3.26 Å and 8 La at 3.47 to 3.94 Å. Co has 8 La at 2.63 to 3.43 Å and 2 Co at 3.25 Å. Au has 8 La at 3.12 to 3.29 Å.", "The other values and the later notes are of the crystal, and not of that form.", "No lower state came from starting with parallel or opposed spins. The first, coarse run had moments, which died in the relaxation."]}, "run_times": {"relaxation_and_ground_state": ["The learned potential PET-OMat, first guess at the structure, which DFT may not use (12 atoms): 9 s on 4 vCPUs (Intel Xeon).", "Our DFT code, r²SCAN single point, 4 runs (12 atoms): from 19 s (90 k-points, light settings) to 65 s (36 k-points, spin-polarised) on 4 vCPUs, summing to 3.0 min.", "Our DFT code, r²SCAN single point, 24 runs: from 18 s (12 atoms, 96 k-points, spin-polarised, light settings) to 3.8 min (24 atoms, 60 k-points, spin-polarised, light settings) on 16 vCPUs, summing to 26 min.", "Our DFT code, r²SCAN relaxation, 4 runs (12 atoms, spin-polarised): from 42 s (45 k-points, 4 steps) to 3.1 min (120 k-points, 10 steps) on 16 vCPUs (AMD EPYC), summing to 8.5 min.", "Our DFT code, r²SCAN single point, 2 runs (spin-polarised, light settings): 4.5 min (24 atoms, 48 k-points) and 5.0 min (48 atoms, 24 k-points) on 16 vCPUs (AMD EPYC).", "Our DFT code, r²SCAN single point with band energies (12 atoms, 150 k-points, bands at 200 k-points): 35 s on 16 vCPUs (AMD EPYC).", "Our DFT code, r²SCAN single point with density of states (12 atoms, 48 k-points, 384-point k-mesh for the density of states): 27 s on 16 vCPUs (Intel Xeon).", "Our DFT code, r²SCAN+SOC single point with density of states (12 atoms, 48 k-points, 384-point k-mesh for the density of states): 89 s on 16 vCPUs (AMD EPYC).", "Together these used 13 vCPU-hours."]}}